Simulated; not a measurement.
{"formula": "Dy2ZnS4", "space_group": "Pnma", "property": "point defect", "of": {"defect": "S on Zn's site"}, "method": {"name": "HSE06 supercell at one k-point, with the atoms held where r²SCAN left them after a search in PBEsol, and corrected for its size", "program": "VASP 6.6.1, with our DFT code for the band gap and the permittivities, and pydefect 0.10.1 for the correction", "known_error": "This sort of defect wasn't checked systematically, but donors' levels deeper than 0.1 eV were 0.3 eV from measured ones on average, and anion vacancies' 0.5 eV; it binds localised holes less deeply than our study in r²SCAN, by up to 2 eV in the widest gaps."}, "notes": ["Charges from +4 to −2 were calculated, in a supercell of 56 atoms whose images lie 10.1 Å apart. There, at one mean-value k-point, away from Γ, VASP relaxed 30 defect structures with PBEsol, and then, with r²SCAN, the best at each charge that the defect held. A relaxation stops, often at its first step in the second functional, once it is predicted to gain under 4 meV more in the first or 8 meV in the second, and that gain is counted. One that runs out of steps may have up to 50 meV left. The size correction (after Kumagai and Oba) uses a static permittivity of 12.2 to 14.8 by axis.", "Only the nearest neighbours are listed, so longer bonds may be left out.", "The remaining notes are on the crystal's structure and ground state.", "Dy is calculated as trivalent, with its 4f electrons held in the core, so their moment and levels are left out. Its PAW file is pslibrary's, regenerated with an added f projector that was set by agreement with VASP.", "The gap in r²SCAN is usually too narrow, but the 4f levels that are left out, above all Pr's and Tb's, can really lie inside a wide gap, and make the real one narrower still."], "caution": "Some of these results are doubtful; see the notes after them.", "structure": {"cell": {"a": 13.49, "b": 7.879, "c": 6.301}, "sites": [["Dy", "4a", 0, 0, 0], ["Dy", "4c", 0.2336, 0.25, 0.4939], ["Zn", "4c", 0.4081, 0.25, 0.911], ["S", "4c", 0.069, 0.25, 0.7419], ["S", "4c", 0.4098, 0.25, 0.2731], ["S", "8d", 0.1681, 0.5154, 0.2454]], "relaxed_in": "r²SCAN", "starting_structure": "a calculated one from the Materials Project"}, "values": {"host_band_gap_eV": 3.32, "stable_charges": [2, 1, 0, -2], "transition_levels": [{"charges": "+2/+1", "above_valence_band_eV": 0.83, "below_conduction_band_eV": 2.49}, {"charges": "+1/0", "above_valence_band_eV": 0.89, "below_conduction_band_eV": 2.43}, {"charges": "0/-2", "above_valence_band_eV": 1.38, "below_conduction_band_eV": 1.94}]}, "ground_state": {"method": "r²SCAN", "program": "our DFT code", "energy_above_hull_meV_per_atom": 19, "magnetic_order_without_4f_moments": "none"}, "notes_on_the_results": {"notes": ["VASP then ran HSE06 on six of the defect's structures and on the perfect cell, with the atoms held. Those are the states that were stable in r²SCAN or might become so, and the hybrid hasn't tested any other charge. The valence-band top is the perfect cell's highest level, moved by r²SCAN's step from its k-point to the true top, and the gap of 3.3 eV is HSE06's by our DFT code. The 4f electrons of Dy are held in the core, so any band edge, level or trapping that they would bring is left out.", "As the Fermi level rises through the gap, the defect's charge goes from +2 to +1, then 0, then −2. (+2/+1) lies 0.83 eV above the valence-band top and 2.49 eV below the conduction-band bottom. (+1/0) lies 0.89 eV above the valence-band top and 2.43 eV below the conduction-band bottom. (0/−2) lies 1.38 eV above the valence-band top and 1.94 eV below the conduction-band bottom. It takes more than one electron at once (negative U), and there the charge −1 lies 0.25 eV higher.", "Counting from the valence-band top, the study from r²SCAN's energies, in the same gap, has (+2/+1) at 0.74 eV; (+1/0) at 0.95 eV; (0/−1) at 1.21 eV; (−1/−2) at 1.37 eV. That study's energy at a charge of −1 isn't plain r²SCAN's, whose self-interaction tends to spread a carrier. The trapped hole's energy is taken from its orbital, as calculated in the same structure without that carrier.", "At a charge of +2, it has 3 S at 2.08 to 2.12 Å, where Zn had 4 S at 2.28 to 2.38 Å (of which 1 S is now 3.80 Å away), and lies 1.4 Å off the site. At a charge of +1, with one unpaired electron and 64% of the atoms' spin on two S, it has 2 S at 2.07 Å, where Zn had 4 S at 2.28 to 2.38 Å (of which 2 S are now 2.61 to 3.69 Å away), and lies 1.3 Å off the site. At a charge of 0, it has 2 S at 2.15 Å, where Zn had 4 S at 2.28 to 2.38 Å (of which 2 S are now 2.69 to 3.44 Å away), and lies 0.9 Å off the site. At a charge of −2, it has 1 S at 2.10 Å, where Zn had 4 S at 2.28 to 2.38 Å (of which 3 S are now 3.09 to 3.54 Å away), and lies 1.6 Å off the site, and one S atom has moved 1.2 Å away from the defect's site.", "With self-interaction taken out, the study in r²SCAN traps a hole 1.37 eV from the valence-band top, at a charge of −1. Methods can differ by half an eV or more on such a carrier, even on one structure.", "The charge +1 is stable by only 0.03 eV, which is within this method's error, so it may not be stable at all. HSE06 often makes so wide a gap too narrow, by a few tenths of an eV or, in the widest, by over 2 eV, so levels may lie further from one edge or both than is given, and one just inside the true gap may be missed.", "The remaining notes are on the crystal's structure and ground state.", "Learned potentials relaxed some other structures of this formula and put them higher, and DFT didn't calculate them, so one may still be lower."]}, "run_times": {"this_property": ["Our DFT code, r²SCAN single point (28 atoms, 18 k-points): 33 s on 4 vCPUs (Intel Xeon).", "Our DFT code, HSE06 single point (28 atoms, 18 k-points): 2.7 min on 32 vCPUs (Intel Xeon).", "Our DFT code, r²SCAN single point with band energies (28 atoms, 32 k-points, bands at 4 k-points): 10 s on 16 vCPUs (AMD EPYC).", "Our DFT code, r²SCAN DFPT Γ-point phonons, permittivity and Born charges with their ground state (28 atoms, 24 k-points, 192-point k-mesh for the field's response in a reduced basis): 13 min on 16 vCPUs (AMD EPYC).", "pydefect, finite-size charge corrections, 43 runs: 2 to 6 s each on 4 vCPUs, summing to 2.2 min.", "Its runs, timed or not, include those on the perfect crystal, and the semilocal search for the defect's structures."]}}